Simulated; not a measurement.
{"material": "amorphous Be₀.₈La₀.₂O₁.₁ on GaN", "family": "amorphous insulators on GaN and silicon carbide", "design": {"channel": "GaN", "host": "Be", "guest": "La", "share": 0.2, "nitrogen": 0}, "what": "one cell of amorphous Be₀.₈La₀.₂O₁.₁", "formula": "Be48La12O66", "method": "Quenched from the melt with the learned potential PET-MAD, which also gave the vibrations, and relaxed with its cell in r²SCAN (our DFT code). The gap with vibrations is from one snapshot, so its difference from the gap at rest is noisy. A gap is at Γ. It passes over one filled level for every 20 anions, and up to as many empty ones that are spread over fewer than ten atoms. The optical permittivity is from r²SCAN in VASP.", "check_against_measurements": {"summary": "Barriers for holes were compared with 18 photoemission values from three groups, mostly of simple oxides on GaN. A change of insulator within one group's values was 0.63 eV off, against 1.03 eV for predicting no change, but among the metal oxides alone it was hardly better than predicting no change. Barriers for electrons failed the same check (1.6 eV off, no better than no change), and oxynitrides, the interface's own dipole and the other properties are unchecked.", "properties": {"barrier for holes": {"bar": "missed, with an error in a change of 0.63 eV, where 0.5 was allowed and predicting no change gives 1.03", "least_change_taken_as_resolved": "0.65 eV"}}, "failed": {"barrier for electrons": "an error in a change of 1.63 eV, against a bar of 0.50 and 1.60 for predicting no change"}}, "known_limit": "Against 12 measured cases on GaN and SiC, ten of this method's conduction edges were within about 0.8 eV, as often high as low. MgO's was about 3 eV too low, and that of an oxide of Al and Ti 1.5 eV too high. So a change in the barrier for electrons between insulators was no better than predicting none.", "caveats": ["By our own rule, a cell is partly crystallised if its cations' strongest Bragg peak is over half a perfect crystal's. Glassy ones have 0.15 to 0.4 of it, and some lie between.", "The hybrid's gaps of these glasses can miss those of real films by about 2 eV either way. Silica's is 9.9 eV against a measured 8.9 (Afanas'ev and Stesmans, 2000), and MgO's barriers on GaN are 2.3 eV for holes and 0.1 for electrons, against a measured 1.2 and 2.8 (Supardan and colleagues, 2019)."], "quench_ps": 14.7, "partly_crystallised": false, "density_g_cm3": 3.955, "optical_permittivity_zz": 3.189, "gap_ev": {"r2scan": 4.713, "hse06": 5.893, "dielectric_dependent_pbe0": 7.248, "dielectric_dependent_pbe0_with_vibrations": 7.047}, "cations": {"Be": {"anions_around": 3.542, "median_bond_angstrom": 1.607}, "La": {"anions_around": 7.5, "median_bond_angstrom": 2.534}}, "largest_force_left_ev_angstrom": 0.047, "structure_from_learned_potential": {"lattice_angstrom": [[10.978, 0.0, 0.0], [0.0, 10.978, 0.0], [0.0, 0.0, 10.978]], "sites_fractional": [["La", 0.3891, 0.8224, 0.1082], ["O", 0.2611, 0.1791, 0.548], ["Be", 0.3617, 0.1956, 0.4292], ["O", 0.0961, 0.083, 0.4029], ["Be", 0.2408, 0.6202, 0.3219], ["Be", 0.8881, 0.5673, 0.3451], ["La", 0.8859, 0.0997, 0.7318], ["Be", 0.7987, 0.3042, 0.4578], ["Be", 0.5711, 0.0098, 0.6165], ["O", 0.445, 0.1227, 0.9093], ["O", 0.9807, 0.3426, 0.996], ["O", 0.0535, 0.1313, 0.8847], ["Be", 0.4597, 0.6343, 0.6303], ["Be", 0.8833, 0.7686, 0.3931], ["O", 0.1652, 0.3664, 0.8633], ["Be", 0.6328, 0.4868, 0.5365], ["O", 0.0523, 0.9218, 0.761], ["La", 0.088, 0.312, 0.4607], ["O", 0.4713, 0.679, 0.7611], ["Be", 0.443, 0.6973, 0.3934], ["O", 0.2941, 0.6587, 0.9355], ["O", 0.8696, 0.4235, 0.384], ["O", 0.4849, 0.6207, 0.0809], ["Be", 0.5885, 0.6301, 0.8219], ["O", 0.8327, 0.8624, 0.4895], ["O", 0.8643, 0.9856, 0.954], ["Be", 0.1184, 0.8205, 0.3169], ["O", 0.274, 0.2742, 0.3434], ["O", 0.602, 0.5361, 0.279], ["O", 0.6816, 0.0918, 0.0728], ["O", 0.7207, 0.5968, 0.5221], ["Be", 0.0381, 0.277, 0.8726], ["Be", 0.6508, 0.983, 0.1794], ["O", 0.3388, 0.4384, 0.738], ["O", 0.8962, 0.7481, 0.0857], ["O", 0.4177, 0.868, 0.8992], ["Be", 0.4425, 0.0448, 0.2777], ["Be", 0.6336, 0.421, 0.9329], ["O", 0.3726, 0.6507, 0.2871], ["O", 0.04, 0.3204, 0.2328], ["O", 0.3973, 0.042, 0.1407], ["O", 0.7977, 0.9502, 0.1981], ["Be", 0.9962, 0.6588, 0.1341], ["O", 0.5039, 0.2369, 0.4338], ["Be", 0.8847, 0.8422, 0.1915], ["La", 0.92, 0.7807, 0.8571], ["O", 0.6054, 0.312, 0.0117], ["La", 0.6353, 0.9279, 0.8942], ["Be", 0.8521, 0.3963, 0.0275], ["O", 0.4112, 0.7364, 0.5308], ["Be", 0.5815, 0.2506, 0.5654], ["O", 0.7933, 0.6779, 0.3069], ["Be", 0.6708, 0.6385, 0.3732], ["O", 0.572, 0.7442, 0.3826], ["Be", 0.546, 0.1621, 0.786], ["Be", 0.956, 0.263, 0.124], ["La", 0.1562, 0.5718, 0.7327], ["La", 0.8074, 0.4423, 0.7347], ["O", 0.7354, 0.2104, 0.3603], ["O", 0.792, 0.9047, 0.7296], ["O", 0.9037, 0.2175, 0.5246], ["O", 0.1172, 0.5133, 0.5461], ["O", 0.195, 0.4894, 0.3142], ["Be", 0.1714, 0.6149, 0.011], ["Be", 0.4657, 0.5537, 0.2155], ["O", 0.9527, 0.3057, 0.7599], ["O", 0.1016, 0.9455, 0.0054], ["Be", 0.8527, 0.6367, 0.5621], ["Be", 0.7501, 0.8739, 0.5999], ["O", 0.9514, 0.1206, 0.1179], ["O", 0.6824, 0.1533, 0.8368], ["O", 0.505, 0.5104, 0.5865], ["Be", 0.546, 0.8023, 0.5036], ["Be", 0.2988, 0.8119, 0.5841], ["O", 0.9462, 0.6489, 0.4557], ["Be", 0.1868, 0.9119, 0.702], ["Be", 0.8203, 0.0435, 0.0837], ["Be", 0.3216, 0.3813, 0.0831], ["O", 0.591, 0.4829, 0.8113], ["O", 0.8266, 0.3436, 0.1538], ["O", 0.6835, 0.7113, 0.8878], ["O", 0.5959, 0.8622, 0.1056], ["La", 0.1884, 0.1167, 0.2085], ["O", 0.2535, 0.0077, 0.7997], ["O", 0.5804, 0.0411, 0.2982], ["Be", 0.3932, 0.9951, 0.8355], ["Be", 0.615, 0.1338, 0.4098], ["O", 0.2986, 0.2412, 0.0714], ["Be", 0.1044, 0.4581, 0.2055], ["Be", 0.0903, 0.4393, 0.9721], ["O", 0.18, 0.4726, 0.0812], ["O", 0.4899, 0.0341, 0.725], ["La", 0.6113, 0.3184, 0.2288], ["Be", 0.3921, 0.1441, 0.0383], ["O", 0.9743, 0.5422, 0.2152], ["O", 0.1952, 0.8924, 0.2217], ["O", 0.6909, 0.3579, 0.552], ["O", 0.1267, 0.71, 0.108], ["O", 0.1656, 0.7116, 0.396], ["O", 0.3435, 0.0547, 0.3756], ["O", 0.7675, 0.4746, 0.9544], ["O", 0.6421, 0.11, 0.5541], ["Be", 0.1254, 0.9994, 0.8665], ["Be", 0.2997, 0.4155, 0.8684], ["Be", 0.3953, 0.5719, 0.9864], ["O", 0.4024, 0.4232, 0.2044], ["Be", 0.653, 0.1873, 0.9737], ["O", 0.5088, 0.2748, 0.6961], ["La", 0.8859, 0.0481, 0.3824], ["O", 0.9046, 0.6251, 0.6929], ["O", 0.9773, 0.8368, 0.2996], ["O", 0.2558, 0.7709, 0.7156], ["O", 0.609, 0.8774, 0.5924], ["O", 0.3852, 0.437, 0.969], ["Be", 0.9919, 0.0491, 0.9952], ["Be", 0.0825, 0.6201, 0.4644], ["O", 0.2297, 0.9287, 0.5616], ["La", 0.2986, 0.2099, 0.7393], ["Be", 0.914, 0.3993, 0.2522], ["Be", 0.1262, 0.8517, 0.105], ["Be", 0.2268, 0.046, 0.4758], ["Be", 0.3015, 0.3975, 0.2964], ["Be", 0.3614, 0.7522, 0.8251], ["Be", 0.4835, 0.4247, 0.7088], ["La", 0.6945, 0.6609, 0.1053], ["O", 0.0558, 0.5781, 0.9228]]}, "structure_after_r2scan": {"lattice_angstrom": [[10.951, -0.005, 0.01], [-0.005, 10.876, 0.156], [0.01, 0.156, 11.125]], "sites_fractional": [["La", 0.3864, 0.8208, 0.107], ["O", 0.2585, 0.1758, 0.5452], ["Be", 0.3608, 0.1918, 0.4272], ["O", 0.0915, 0.079, 0.4011], ["Be", 0.2415, 0.6191, 0.3202], ["Be", 0.8871, 0.5607, 0.3468], ["La", 0.8774, 0.111, 0.7353], ["Be", 0.7987, 0.2989, 0.458], ["Be", 0.5753, 0.0058, 0.6221], ["O", 0.4404, 0.1251, 0.9078], ["O", 0.9818, 0.3433, 0.9933], ["O", 0.0513, 0.136, 0.8793], ["Be", 0.4599, 0.6357, 0.6332], ["Be", 0.887, 0.7571, 0.3924], ["O", 0.1664, 0.3707, 0.8626], ["Be", 0.6351, 0.4867, 0.5342], ["O", 0.0511, 0.9282, 0.7577], ["La", 0.0882, 0.3091, 0.4568], ["O", 0.4716, 0.6818, 0.7612], ["Be", 0.4418, 0.6957, 0.3955], ["O", 0.2956, 0.6606, 0.9373], ["O", 0.8698, 0.4155, 0.3794], ["O", 0.4852, 0.6203, 0.0829], ["Be", 0.5884, 0.6333, 0.823], ["O", 0.835, 0.8228, 0.5096], ["O", 0.8616, 0.9881, 0.9567], ["Be", 0.1165, 0.8207, 0.3171], ["O", 0.2733, 0.2717, 0.3412], ["O", 0.6037, 0.534, 0.2801], ["O", 0.6817, 0.0936, 0.0763], ["O", 0.7245, 0.5961, 0.5209], ["Be", 0.037, 0.283, 0.8691], ["Be", 0.65, 0.9817, 0.184], ["O", 0.3428, 0.4402, 0.7389], ["O", 0.8971, 0.7535, 0.091], ["O", 0.4169, 0.8686, 0.9013], ["Be", 0.4405, 0.0412, 0.2788], ["Be", 0.6389, 0.4231, 0.9305], ["O", 0.3749, 0.648, 0.2894], ["O", 0.0402, 0.3179, 0.2291], ["O", 0.3987, 0.0415, 0.142], ["O", 0.7969, 0.9524, 0.2054], ["Be", 0.9962, 0.6594, 0.1331], ["O", 0.5028, 0.2324, 0.4353], ["Be", 0.88, 0.8399, 0.1998], ["La", 0.9228, 0.7871, 0.8591], ["O", 0.6062, 0.3161, 0.014], ["La", 0.6355, 0.9319, 0.9018], ["Be", 0.8538, 0.3986, 0.0238], ["O", 0.4086, 0.7362, 0.5309], ["Be", 0.5823, 0.2489, 0.5643], ["O", 0.7944, 0.678, 0.3058], ["Be", 0.672, 0.6385, 0.374], ["O", 0.5716, 0.7427, 0.3853], ["Be", 0.5452, 0.1637, 0.7883], ["Be", 0.9575, 0.2627, 0.1205], ["La", 0.1532, 0.5723, 0.7299], ["La", 0.8075, 0.4597, 0.7254], ["O", 0.7372, 0.2039, 0.3621], ["O", 0.7868, 0.9134, 0.7312], ["O", 0.9037, 0.2097, 0.5274], ["O", 0.1222, 0.5059, 0.5472], ["O", 0.1924, 0.4884, 0.3109], ["Be", 0.1717, 0.617, 0.0084], ["Be", 0.4673, 0.5522, 0.217], ["O", 0.952, 0.3196, 0.7582], ["O", 0.1009, 0.9459, 0.9979], ["Be", 0.8522, 0.6681, 0.5585], ["Be", 0.7478, 0.8637, 0.6099], ["O", 0.9537, 0.1197, 0.1136], ["O", 0.6806, 0.1604, 0.8421], ["O", 0.5098, 0.514, 0.5893], ["Be", 0.5452, 0.8012, 0.5024], ["Be", 0.2979, 0.8116, 0.5859], ["O", 0.9495, 0.6364, 0.4515], ["Be", 0.1861, 0.9139, 0.7009], ["Be", 0.8214, 0.0442, 0.0876], ["Be", 0.3228, 0.3819, 0.0819], ["O", 0.5925, 0.4848, 0.8106], ["O", 0.8272, 0.3444, 0.1501], ["O", 0.6825, 0.7144, 0.8897], ["O", 0.5969, 0.8603, 0.1111], ["La", 0.1862, 0.1163, 0.208], ["O", 0.2539, 0.0101, 0.7949], ["O", 0.5785, 0.0387, 0.3013], ["Be", 0.3931, 0.9969, 0.836], ["Be", 0.6134, 0.1295, 0.4129], ["O", 0.2982, 0.2416, 0.0719], ["Be", 0.1037, 0.4573, 0.2019], ["Be", 0.0916, 0.4414, 0.9706], ["O", 0.1796, 0.4726, 0.0794], ["O", 0.4971, 0.0325, 0.7309], ["La", 0.6129, 0.3134, 0.2285], ["Be", 0.3904, 0.1439, 0.037], ["O", 0.9728, 0.5407, 0.2123], ["O", 0.1888, 0.8918, 0.2168], ["O", 0.6913, 0.3551, 0.5481], ["O", 0.127, 0.7098, 0.1046], ["O", 0.1667, 0.7094, 0.3932], ["O", 0.3404, 0.0511, 0.3747], ["O", 0.7706, 0.479, 0.9506], ["O", 0.6453, 0.1068, 0.5558], ["Be", 0.1241, 0.0042, 0.8606], ["Be", 0.3026, 0.4169, 0.8676], ["Be", 0.3968, 0.5732, 0.9883], ["O", 0.4022, 0.4221, 0.2029], ["Be", 0.6534, 0.1916, 0.9772], ["O", 0.5102, 0.275, 0.694], ["La", 0.8831, 0.0388, 0.3944], ["O", 0.9072, 0.643, 0.6907], ["O", 0.9744, 0.8381, 0.307], ["O", 0.2563, 0.7724, 0.7181], ["O", 0.6086, 0.8734, 0.5908], ["O", 0.3862, 0.4387, 0.968], ["Be", 0.9912, 0.0509, 0.9917], ["Be", 0.0857, 0.6123, 0.4615], ["O", 0.2251, 0.927, 0.561], ["La", 0.298, 0.2144, 0.7322], ["Be", 0.9139, 0.3964, 0.2485], ["Be", 0.1226, 0.8528, 0.1005], ["Be", 0.2231, 0.0433, 0.4736], ["Be", 0.3003, 0.3966, 0.2929], ["Be", 0.3612, 0.7528, 0.8272], ["Be", 0.4876, 0.4262, 0.7102], ["La", 0.6964, 0.6568, 0.105], ["O", 0.0565, 0.5823, 0.9204]]}, "run_times": ["r²SCAN and HSE06 on the channel's crystal in our DFT code (4 atoms): 11 s on 16 vCPUs (Intel Xeon).", "melt, quench and vibrations of the glass with PET-MAD, 6 runs (126 atoms): 3,064 to 4,142 s each on 4 vCPUs (AMD EPYC).", "r²SCAN relaxation of the glass in our DFT code, 6 runs (126 atoms): 111 to 193 s each on 16 vCPUs (AMD EPYC, Intel Xeon).", "levels of the glass in our DFT code, once with HSE06 and twice with dielectric-dependent PBE0, 6 runs (126 atoms): 184 to 277 s each on 16 vCPUs (AMD EPYC, Intel Xeon).", "melt and quench of the insulator on the channel with PET-MAD, 10 runs (324 atoms): 1,222 to 2,664 s each on 16 vCPUs (AMD EPYC, Intel Xeon).", "r²SCAN relaxation of the stack in our DFT code, 10 runs (414 atoms): 381 to 1,903 s each on 16 vCPUs (Intel Xeon)."]}